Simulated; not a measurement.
{"formula": "Ti2Cu3", "space_group": "P4/nmm", "property": "altermagnetism and spin splitting", "method": {"name": "r²SCAN", "program": "dft", "known_error": "Its classing of a given order agreed with a second analysis for all 137 antiferromagnets in our tests, so it is as sure as the calculated order and structure."}, "notes": ["The remaining notes are on the crystal's structure and ground state.", "r²SCAN can give a metal moments that are too large, or that the real one lacks, and can choose the wrong order."], "caution": "The crystal's structure or ground state is in some doubt; see the notes after the results.", "structure": {"origin_choice": 2, "cell": {"a": 3.119, "c": 13.92}, "sites": [["Ti", "2c", 0.25, 0.25, 0.0609], ["Ti", "2c", 0.25, 0.25, 0.6459], ["Cu", "2c", 0.25, 0.25, 0.2549], ["Cu", "2c", 0.25, 0.25, 0.4556], ["Cu", "2c", 0.25, 0.25, 0.8357]], "relaxed_in": "r²SCAN", "starting_structure": "a measured one from the Crystallography Open Database"}, "values": {"is_altermagnet": false, "largest_spin_moment_within_a_sphere_μB": 0.41}, "ground_state": {"method": "r²SCAN", "program": "dft", "energy_above_hull_meV_per_atom": 2, "magnetic_order": "antiferromagnetic"}, "notes_on_the_results": {"notes": ["In the calculated order, spins are parallel out to 4.41 Å, and opposed in all of the Ti2–Ti2 pairs at 4.62 Å and in none at 6.24 Å. An element's sites are numbered as they come in the structure. The real crystal's pattern can be another.", "It isn't an altermagnet, since a translation takes one spin's atoms to the other's, which makes the two spins' bands the same at every k-point. None of the orders that were searched is one.", "The remaining notes are on the crystal's structure and ground state.", "Learned potentials relaxed some other structures of this formula and put them higher, and DFT didn't calculate them, so one may still be lower."]}}